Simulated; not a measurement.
{"formula": "Tl3In3USe8", "space_group": "R-3m", "property": "magnetic ordering temperature, exchange couplings and magnons", "method": {"name": "r²SCAN linear response, with a classical Monte Carlo", "program": "The DFT code and UppASD 6.0.2", "known_error": "Our tests had too few crystals with such spins to give its error."}, "notes": ["These values belong to the calculated collinear order, which may well not be the real one, and another order would have others.", "The spins are turned slightly, with all the electrons free to relax, and the energy is mapped on E = −Σ J e·e over pairs of unit vectors, so a positive J favours parallel spins.", "The response is on a k-mesh of 32 points, with 312 empty bands and a smearing of 0.05 eV.", "The Curie–Weiss temperature is much rougher than an ordering temperature, and can have the wrong sign where couplings compete.", "With the same couplings, quantum spins S would have mean-field and Curie–Weiss temperatures (S + 1)/S times as large as these classical ones.", "The remaining notes are on the crystal's structure and ground state.", "A partly filled 5f shell has several states in r²SCAN, and a calculation can end in one that is up to 0.1 eV per atom above the lowest, with another gap and another ranking of the magnetic orders.", "The ground state's moments on uranium are the spins alone, without the orbital moments that spin–orbit coupling brings. The real moments on uranium, and their order, may be quite different, or they may vanish.", "r²SCAN puts the filled 5f levels of uranium too high and the empty ones too low, so the real gap may be much wider than r²SCAN's.", "With spin–orbit coupling a gap in r²SCAN+rVV10 is usually too narrow, so it needn't be nearer the real one than the gap without.", "r²SCAN+rVV10 can choose the wrong magnetic order, or give one to a crystal that really has none."], "caution": "Some of these results are doubtful; see the notes after them.", "structure": {"cell": {"a": 8.012, "c": 23.085}, "sites": [["Tl", "9d", 0.5, 0, 0.5], ["In", "9e", 0.5, 0, 0], ["U", "3a", 0, 0, 0], ["Se", "6c", 0, 0, 0.2686], ["Se", "18h", 0.1708, 0.8292, 0.0695]], "relaxed_in": "r²SCAN+rVV10", "starting_structure": "a calculated one from the Alexandria database"}, "values": {"neel_temperature_K": null}, "ground_state": {"method": "r²SCAN+rVV10", "program": "dft", "energy_above_hull_meV_per_atom": 48, "magnetic_order": "antiferromagnetic", "kind_of_order_is_decided_in_this_method": false}, "notes_on_the_results": {"notes": ["Because of the f moments of U, none of the figures below is given as a value.", "In this calculation it is an insulator, with a gap of 0.12 eV. That is judged on a k-mesh, between whose points so narrow a gap may close. Its spins are U 2.00 μB, with what they induce around them. Spin–orbit coupling is left out, and the functional describes the f moments of U badly, so what follows may be far from the truth.", "The chief couplings in meV, each with the first atom's number of such neighbours and how their spins lie: U–U +0.15 (6 at 8.01 Å, 67% opposed).", "All of one atom's couplings add up to: U −0.32 meV. In such a sum each counts as positive where it favours this order. The model fades them out between 7 and 14 Å, and each sum is of the faded ones, though the chief couplings are given whole. Pairs that the crystal's symmetry relates have different couplings in this order, which no Heisenberg model on a rigid lattice would give. One cause may be that the order strains the cell, so that the pairs' lengths differ from those listed by up to 0.02 Å. The couplings are therefore averaged, and then add up to: U −0.29 meV. In the model, parallel spins lie 0.57 meV per spin below this order, with the structure held.", "Cooled in UppASD, the model ends in another collinear order, 0.59 meV per spin below this order. In that state the U–U pairs at 8.01 Å that are opposed in this order have a mean cosine of +1.00, and the U–U pairs at 8.98 Å that are parallel in this order have a mean cosine of −1.00. That is for the averaged couplings. With those that were calculated, a small turn lowers this order's energy markedly, so a canted state or another order may lie lower.", "In a classical Monte Carlo (UppASD) the cooled state orders at 2.0 K, against 3.4 K in mean field. That state isn't the collinear order that was calculated. Couplings from small turns may not hold so far from the calculated order, so they suggest only that turning some spins would lower it. In one direction its order has next to no stiffness, since its layers or chains are hardly coupled or since couplings cancel, and a lone layer or chain of such spins never quite orders. So the Monte Carlo's figure is only an estimate: the temperature at which the order spreads across the finite sample that was simulated, or across one of its layers. Whether and where the real crystal orders would depend on its anisotropy and on quantum fluctuations, which are left out. The Curie–Weiss temperature is +3.3 K for these classical spins.", "In our tests this response put near neighbours' couplings up to about 4 meV too far in favour of the order that it started from. With couplings as weak as these, that can decide whether the order is stable, and raise its temperature and its magnons' energies and speeds.", "The remaining notes are on the crystal's structure and ground state.", "The magnetic order is undecided, since the orders that were compared may have ended in different structures or states.", "In its magnetic order, a distortion strains the crystal by up to 0.3% and shifts atoms by up to 0.02 Å, which is averaged out in the structure that is given."]}, "run_times": {"this_property": ["r²SCAN single point (30 atoms, 24 k-points, spin-polarised, light settings): 18 s on 16 vCPUs (Intel Xeon).", "r²SCAN single point with exchange couplings (30 atoms, 32 k-points, spin-polarised): 18 min on 32 vCPUs (Intel Xeon).", "UppASD, classical Heisenberg Monte Carlo temperature scan with the model's ground state (2 spins and 24 couplings per cell, supercells of some thousands of spins): 38 s on 16 vCPUs (AMD EPYC).", "Together these used 9.6 vCPU-hours."]}}